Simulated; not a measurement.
{"capacitor": "A film of polar (Pca2₁) Hf₀.₅Zr₀.₅O₂ (001), 8 cation planes thick, at the polar bulk's lattice, between W(110) electrodes, with Mo in place of the metal of the electrode's first plane at the top face", "model": "It's a periodic stack at 0 K, which starts as one domain with abrupt, coherent interfaces, though the search may move their outermost anions. One slab of the electrode joins the film's top to the next image's bottom, which shorts the capacitor. The cell's area is 79.2 Å², each plane has 6 of the film's cations, and the electrodes are strained onto it. The alloy is one ordered arrangement, with the same composition in every layer, so its gap can differ from a random alloy's. Unless a change is named, the film starts stoichiometric, with each face ending in half of a plane of O, one for each outermost cation. Polarisation is counted from the cubic fluorite's, with every O kept between its two planes of cations.", "method": "Plane-wave PAW DFT in VASP 6.6.1 at 520 eV, with 2 irreducible k-points, Gaussian smearing of 0.15 eV and no spin. For each face the learned potential PET-MAD proposed structures, from a basin-hopping search of the registry and the outermost atoms' places, at one orientation of the electrode. Where it found several low ones, they were ranked by three DFT steps each, in a film of 6 cation planes whose middle was held as in the bulk. The whole stack's atoms and its third cell vector were then relaxed in r²SCAN+rVV10, with PET-MAD proposing the steps. Every other method is a single point on that structure. A barrier is the distance from the Fermi level to the film's band edge, extrapolated to its outermost cations along the straight line of the electrostatic potential at its middle's atoms, whose slope is the field. In a polar (001) fluorite that line is fitted with a tail from each face, which falls to 31% a plane, so its field is the one that the middle would have without the faces' distortions. r²SCAN+rVV10's edges are those of a crystal that repeats the film's middle, on a Γ-centred mesh and without spin–orbit coupling. Each other method's edges are those, moved by its difference from r²SCAN+rVV10 in the bulk. r²SCAN+rVV10, PBEsol, LDA and RPBE, whose gaps are too small, are each self-consistent in the whole stack, as is TASK, whose gap is wider. The values with HSE06's edges keep r²SCAN+rVV10's potential and Fermi level in the stack. The polarisation is the Berry phase of the crystal that repeats the middle, and the displacement field adds the electrons' response to the film's field, by PBEsol's optical permittivity. A layer's offset is null where it lacks a fifth or more of the bulk's anions. A contact is a pair within 1.2 times the sum of its covalent radii, and isn't a bond where anions lie between two metals.", "known_errors": "These ideal interfaces miss our marks against measured ones, which are rough, oxidised and full of defects. Our 52 barriers with HSE06's edges are a mean of 0.6 eV (28%) off, counting three that we couldn't calculate as wholly wrong, and their changes between electrodes 0.47 eV (94%), with 71% of signs right. In GaN the Fermi level always came out too near the valence band, by up to 1.2 eV. In our own tests, HSE06 in the whole stack differed from its edges alone by a mean of 0.15 eV, and by up to 0.7 (25%). An electrode twice as thick moved two stacks' barriers by up to 0.07 eV (3%), and Quantum ESPRESSO matched VASP's PBEsol barriers to a mean of 0.01 eV (under 1%). The barriers' changes on switching also miss our mark. Eight are a mean of 0.7 eV (130%) from measured ones, which is worse than guessing no change. SrRuO₃'s screening length on BaTiO₃ is 2.1 and 3.4 times two measured ones. An electrode twice as thick moved two stacks' changes by 0.05 eV (14 and 10%). The four built-in voltages that we checked against measurements were a mean of 1.3 V (about 190%) off, and two had the wrong sign. These energies have no measured values to be checked against. Faces of nearly the same energy can have very different barriers, and the search can miss a lower one. Between HfO₂, Hf₀.₅Zr₀.₅O₂ and ZrO₂ on one electrode, beyond the usual shift between those films, 30% of the barriers differed by over 0.25 eV (14% of their mean), and the worst by 2.5 eV, which can reverse the change on switching. So such a difference may come from the face that was found, and not from the film or electrode.", "numerical_checks": {"polarised_upwards": "The relaxation took 6 DFT points, and left a largest force of 0.023 eV/Å. With the faces' tails fitted, r²SCAN+rVV10's voltage across the film, as the top's barrier less the bottom's, is 0.09 V, where a plain line gives -0.07. A single point with spin ended with no moment over 0.05 µB. A finer k-mesh moves PBEsol's barriers by up to 0.019 eV (0.5% of its gap), and the voltage across the film from 0.102 to 0.102 V (by 1%).", "polarised_downwards": "The relaxation took 5 DFT points, and left a largest force of 0.043 eV/Å. With the faces' tails fitted, r²SCAN+rVV10's voltage across the film, as the top's barrier less the bottom's, is -0.41 V, where a plain line gives -0.21. A single point with spin ended with no moment over 0.05 µB. A finer k-mesh moves PBEsol's barriers by up to 0.017 eV (0.4% of its gap), and the voltage across the film from -0.385 to -0.377 V (by 2%)."}, "the_film's_bulk": {"lattice": "stress-free", "atoms_in_its_cell": 12, "that_cell's_r²SCAN+rVV10_edges_A": [5.245, 5.035, 5.057], "angles_deg": [90.0, 90.0, 90.0], "gaps_eV": {"r²SCAN+rVV10": 4.59, "PBEsol": 4.03, "LDA": 3.97, "RPBE": 4.14, "TASK": 5.33, "HSE06": 5.75}, "the_polar_phase's_r²SCAN+rVV10_polarisation_across_the_film_uC_per_cm2": 54.7, "its_PBEsol_optical_permittivity": 5.22}, "the_electrodes": {"crystal": "bcc W", "face": "W(110)", "r²SCAN+rVV10_bulk_a_b_c_A": [3.153, 3.153, 3.153], "principal_strains_to_fit_the_film_percent": [2.1, 0.3], "atomic_planes": 5, "atoms_in_its_first_plane": {"W": 11}}, "on_switching": {"about": "Each polarity has its own lowest interfaces, so these include any change in their bonding or registry, which a real electrode may not follow. The effective screening length is ε₀ times the barrier's change over the displacement field's, and is negative where that bonding outweighs the imperfect screening.", "the_bottom_electrode": {"electron_barrier_with_the_polarisation_pointing_away_less_towards_it_eV": {"r²SCAN+rVV10": -0.52, "PBEsol": -0.48, "LDA": -0.47, "RPBE": -0.49, "TASK": -0.57, "the_methods_agree_in_sign": "yes", "PBEsol_on_a_finer_k-mesh": -0.47}, "r²SCAN+rVV10_effective_screening_length_A": -0.04}, "the_top_electrode": {"electron_barrier_with_the_polarisation_pointing_away_less_towards_it_eV": {"r²SCAN+rVV10": 0.02, "PBEsol": 0.0, "LDA": 0.0, "RPBE": 0.0, "TASK": 0.02, "the_methods_agree_in_sign": "too close to tell", "PBEsol_on_a_finer_k-mesh": -0.01}, "r²SCAN+rVV10_effective_screening_length_A": 0.001}, "built-in_voltage_as_the_top's_electron_barrier_less_the_bottom's_interpolated_to_no_displacement_field_V": {"r²SCAN+rVV10": -0.15, "PBEsol": -0.13, "LDA": -0.13, "RPBE": -0.14, "TASK": -0.17, "the_methods_agree_in_sign": "yes"}, "mean_of_the_two_electron_barriers_upwards_less_downwards_eV": {"r²SCAN+rVV10": -0.27, "PBEsol": -0.24, "LDA": -0.23, "RPBE": -0.25, "TASK": -0.3, "the_methods_agree_in_sign": "yes"}, "energy_polarised_upwards_less_downwards_J_per_m2": {"r²SCAN+rVV10": 0.2, "PBEsol": 0.16, "LDA": 0.13, "RPBE": 0.22, "the_methods_agree_in_sign": "yes", "PBEsol_on_a_finer_k-mesh": 0.15}, "r²SCAN+rVV10_voltage_on_the_top_electrode_that_would_make_both_equally_stable_to_first_order_V": -0.17}, "what_the_change_does": {"about": "These are against the same capacitor with no change. The changed face was searched afresh, so they include any change in its reconstruction or registry, which can outweigh a small change's own effect.", "without_the_change": "It stays polar, with 107% of the bulk's polarisation across its middle.", "polarised_upwards": {"outcome": "It stays polar, with 100% of the bulk's polarisation across its middle.", "shift_of_the_top's_electron_barrier_eV": {"r²SCAN+rVV10": -0.43, "PBEsol": -0.37, "LDA": -0.37, "RPBE": -0.38, "TASK": -0.47, "the_methods_agree_in_sign": "yes"}}, "polarised_downwards": {"outcome": "It stays polar, with 106% of the bulk's polarisation across its middle.", "shift_of_the_top's_electron_barrier_eV": {"r²SCAN+rVV10": 0.07, "PBEsol": 0.06, "LDA": 0.06, "RPBE": 0.07, "TASK": 0.07, "the_methods_agree_in_sign": "yes"}}}, "polarised_upwards": {"outcome": "It stays polar, with 100% of the bulk's polarisation across its middle.", "between_the_outermost_cation_planes_A": 17.6, "barriers_at_the_bottom_and_top_eV": {"HSE06's edges on r²SCAN+rVV10's line-up": {"for_electrons": [1.94, 2.03], "for_holes": [3.84, 3.75]}, "r²SCAN+rVV10": {"for_electrons": [1.52, 1.61], "for_holes": [3.1, 3.01]}, "PBEsol": {"for_electrons": [1.27, 1.37], "for_holes": [2.79, 2.68]}, "LDA": {"for_electrons": [1.22, 1.31], "for_holes": [2.78, 2.69]}, "RPBE": {"for_electrons": [1.33, 1.44], "for_holes": [2.83, 2.73]}, "TASK": {"for_electrons": [1.83, 1.92], "for_holes": [3.53, 3.43]}, "PBEsol_on_a_finer_k-mesh": {"for_electrons": [1.29, 1.39], "for_holes": [2.77, 2.66]}}, "upward_field_in_the_film_MV_per_cm": {"r²SCAN+rVV10": 0.5, "PBEsol": 0.6, "LDA": 0.5, "RPBE": 0.6, "TASK": 0.5}, "r²SCAN+rVV10_in_the_middle": {"upward_polarisation_of_its_structure_at_no_field_uC_per_cm2": 55.0, "upward_displacement_field_uC_per_cm2": 55.2, "strain_across_the_film_percent": -0.2}, "r²SCAN+rVV10_cation_planes_from_the_bottom": {"height_A": [0.0, 2.5, 5.04, 7.57, 10.09, 12.61, 15.13, 17.6], "cations'_offset_above_their_layer's_anions_A": [null, 0.28, 0.29, 0.29, 0.3, 0.3, 0.3, null], "that_offset_in_the_bulk_A": [0.29, 0.29, 0.29, 0.29, 0.29, 0.29, 0.29, 0.29], "states_at_the_Fermi_level_per_eV_and_cation": [0.11, 0.0068, 0.00034, 2.9e-05, 6e-05, 0.00081, 0.01, 0.19], "cations'_mean_Bader_charge_e": [2.44, 2.67, 2.67, 2.67, 2.67, 2.67, 2.66, 2.28]}, "r²SCAN+rVV10_interfaces": {"bottom": {"outermost_cations_to_the_electrode's_first_plane_A": 2.79, "that_plane's_buckling_A": 0.23, "outermost_non-metals'_heights_beyond_those_cations_A": {"O": [1.12, 1.19, 1.22, 1.36, 1.38, 1.48]}, "contacts_from_the_film_to_the_electrode": [{"pair": "O–W", "per_nm2": 18.9, "shortest_and_mean_A": [2.06, 2.18]}, {"pair": "Zr–W", "per_nm2": 13.9, "shortest_and_mean_A": [2.94, 3.41]}, {"pair": "Hf–W", "per_nm2": 15.1, "shortest_and_mean_A": [2.94, 3.51]}], "Bader_charge_of_the_electrode's_nearer_half_e_per_nm2": 3.21, "outermost_non-metals'_mean_Bader_charges_e": {"O": -1.26}, "search": "PET-MAD relaxed 192 structures, and DFT tried 4. In J/m² over the chosen one they had 0.00, 0.04, 0.20, 0.16 in r²SCAN+rVV10, roughly, and 0.00, 0.04, 0.13, 0.14 on PET-MAD."}, "top": {"outermost_cations_to_the_electrode's_first_plane_A": 2.56, "that_plane's_buckling_A": 0.29, "outermost_non-metals'_heights_beyond_those_cations_A": {"O": [0.25, 0.31, 0.48, 0.74, 0.84, 0.86]}, "contacts_from_the_film_to_the_electrode": [{"pair": "O–Mo", "per_nm2": 11.4, "shortest_and_mean_A": [2.13, 2.18]}, {"pair": "Zr–Mo", "per_nm2": 15.1, "shortest_and_mean_A": [2.76, 3.24]}, {"pair": "Hf–Mo", "per_nm2": 13.9, "shortest_and_mean_A": [2.84, 3.28]}], "the_film_is_reconstructed_here": "Its atoms under the outermost cations lie up to 0.7 Å from the bulk's sites.", "Bader_charge_of_the_electrode's_nearer_half_e_per_nm2": 0.29, "outermost_non-metals'_mean_Bader_charges_e": {"O": -1.27}, "search": "PET-MAD relaxed 192 structures, and DFT tried 4. In J/m² over the chosen one they had 0.13, 0.06, 0.00, 0.07 in r²SCAN+rVV10, roughly, and -0.05, -0.00, 0.00, 0.01 on PET-MAD."}}, "r²SCAN+rVV10_structure": {"formula": "O96Hf24Zr24Mo11W44", "cell_A": [[5.245, 0.0, 0.0], [0.005, 15.105, 0.0], [-1.923, 1.759, 31.704]], "only_these_atoms_are_printed": "those from 0.7 Å inside the outermost cations' planes to 3.7 Å outside", "atoms_x_y_z_A": "W 3.42 3.08 -2.91; W 0.65 4.58 -2.91; W 2.12 11.36 -2.90; W 3.88 0.51 -2.84; W 4.95 10.05 -2.84; W 2.45 8.52 -2.74; W 0.98 1.79 -2.73; W 1.53 14.27 -2.73; W 2.98 5.83 -2.72; W 0.02 7.15 -2.70; W 4.41 12.68 -2.68; O 1.36 9.99 -1.48; O 4.20 8.73 -1.38; O 3.36 14.21 -1.36; O 0.68 3.35 -1.22; O 3.28 4.24 -1.19; O 0.58 13.39 -1.12; Hf 5.03 4.91 -0.05; Zr 2.43 12.67 -0.04; Zr 2.40 2.61 -0.03; Hf 5.06 15.05 0.00; Zr 2.54 7.53 0.02; Hf 5.11 10.03 0.09; O 0.77 6.61 0.62; O 3.39 11.00 0.67; Hf 0.02 12.44 17.36; Hf 0.08 7.68 17.61; Hf 0.13 2.65 17.63; Zr 2.74 0.09 17.63; Zr 2.75 9.93 17.67; Zr 2.76 4.81 17.71; O 2.06 1.99 17.85; O 4.67 0.78 17.91; O 3.99 6.30 18.08; O 1.61 11.47 18.34; O 4.66 9.57 18.44; O 1.38 6.30 18.46; Mo 2.04 2.24 20.01; Mo 4.78 0.75 20.05; Mo 0.59 10.43 20.06; Mo 2.86 11.95 20.10; Mo 1.41 4.93 20.16; Mo 4.33 3.57 20.19; Mo 1.28 7.66 20.19; Mo 3.97 6.30 20.21; Mo 3.56 9.00 20.22; Mo 5.21 13.22 20.27; Mo 2.44 14.54 20.29"}}, "polarised_downwards": {"outcome": "It stays polar, with 106% of the bulk's polarisation across its middle.", "between_the_outermost_cation_planes_A": 17.61, "barriers_at_the_bottom_and_top_eV": {"HSE06's edges on r²SCAN+rVV10's line-up": {"for_electrons": [2.46, 2.05], "for_holes": [3.31, 3.72]}, "r²SCAN+rVV10": {"for_electrons": [2.04, 1.63], "for_holes": [2.58, 2.99]}, "PBEsol": {"for_electrons": [1.75, 1.37], "for_holes": [2.3, 2.68]}, "LDA": {"for_electrons": [1.69, 1.31], "for_holes": [2.31, 2.68]}, "RPBE": {"for_electrons": [1.83, 1.43], "for_holes": [2.34, 2.73]}, "TASK": {"for_electrons": [2.4, 1.95], "for_holes": [2.95, 3.4]}, "PBEsol_on_a_finer_k-mesh": {"for_electrons": [1.76, 1.38], "for_holes": [2.29, 2.67]}}, "upward_field_in_the_film_MV_per_cm": {"r²SCAN+rVV10": -2.3, "PBEsol": -2.2, "LDA": -2.1, "RPBE": -2.2, "TASK": -2.6}, "r²SCAN+rVV10_in_the_middle": {"upward_polarisation_of_its_structure_at_no_field_uC_per_cm2": -58.0, "upward_displacement_field_uC_per_cm2": -59.1, "strain_across_the_film_percent": -0.2}, "r²SCAN+rVV10_cation_planes_from_the_bottom": {"height_A": [0.0, 2.49, 5.0, 7.52, 10.04, 12.57, 15.1, 17.61], "cations'_offset_above_their_layer's_anions_A": [null, -0.31, -0.31, -0.31, -0.31, -0.3, -0.29, null], "that_offset_in_the_bulk_A": [-0.29, -0.29, -0.29, -0.29, -0.29, -0.29, -0.29, -0.29], "states_at_the_Fermi_level_per_eV_and_cation": [0.21, 0.0084, 0.00061, 5.1e-05, 1.9e-05, 0.00024, 0.0047, 0.09], "cations'_mean_Bader_charge_e": [2.29, 2.66, 2.67, 2.67, 2.67, 2.67, 2.67, 2.45]}, "r²SCAN+rVV10_interfaces": {"bottom": {"outermost_cations_to_the_electrode's_first_plane_A": 2.55, "that_plane's_buckling_A": 0.33, "outermost_non-metals'_heights_beyond_those_cations_A": {"O": [0.31, 0.35, 0.42, 0.45, 0.51, 0.9]}, "contacts_from_the_film_to_the_electrode": [{"pair": "O–W", "per_nm2": 8.8, "shortest_and_mean_A": [2.02, 2.09]}, {"pair": "Zr–W", "per_nm2": 15.1, "shortest_and_mean_A": [2.82, 3.26]}, {"pair": "Hf–W", "per_nm2": 15.1, "shortest_and_mean_A": [2.85, 3.3]}], "Bader_charge_of_the_electrode's_nearer_half_e_per_nm2": -0.08, "outermost_non-metals'_mean_Bader_charges_e": {"O": -1.26}, "search": "PET-MAD relaxed 192 structures, and DFT tried 4. In J/m² over the chosen one they had 0.00, 0.08, 0.11, 0.12 in r²SCAN+rVV10, roughly, and 0.00, 0.07, 0.09, 0.11 on PET-MAD."}, "top": {"outermost_cations_to_the_electrode's_first_plane_A": 2.8, "that_plane's_buckling_A": 0.24, "outermost_non-metals'_heights_beyond_those_cations_A": {"O": [1.17, 1.2, 1.23, 1.36, 1.36, 1.49]}, "contacts_from_the_film_to_the_electrode": [{"pair": "O–Mo", "per_nm2": 18.9, "shortest_and_mean_A": [2.06, 2.18]}, {"pair": "Zr–Mo", "per_nm2": 13.9, "shortest_and_mean_A": [2.95, 3.42]}, {"pair": "Hf–Mo", "per_nm2": 11.4, "shortest_and_mean_A": [2.95, 3.37]}], "Bader_charge_of_the_electrode's_nearer_half_e_per_nm2": 3.11, "outermost_non-metals'_mean_Bader_charges_e": {"O": -1.24}, "search": "PET-MAD relaxed 192 structures, and DFT tried 4. In J/m² over the chosen one they had 0.00, 0.08, 0.15, 0.15 in r²SCAN+rVV10, roughly, and 0.00, 0.04, 0.12, 0.13 on PET-MAD."}}, "r²SCAN+rVV10_structure": {"formula": "O96Hf24Zr24W44Mo11", "cell_A": [[5.245, 0.0, 0.0], [0.005, 15.105, 0.0], [-0.313, 3.582, 31.738]], "only_these_atoms_are_printed": "those from 0.7 Å inside the outermost cations' planes to 3.7 Å outside", "atoms_x_y_z_A": "W 2.65 5.59 -2.73; W 4.97 6.93 -2.73; W 1.58 11.09 -2.60; W 3.69 0.11 -2.59; W 0.78 1.47 -2.59; W 3.90 12.44 -2.57; W 1.17 13.82 -2.56; W 2.03 8.28 -2.47; W 4.51 9.74 -2.42; W 0.33 4.27 -2.41; W 3.10 2.80 -2.40; O 3.75 13.84 -0.90; O 1.11 13.92 -0.51; O 1.89 8.28 -0.45; O 4.47 9.42 -0.42; O 0.49 4.28 -0.35; O 3.10 3.02 -0.31; Zr 2.41 0.26 -0.08; Hf 5.11 12.46 0.00; Zr 2.53 10.16 0.00; Hf 5.06 2.40 0.00; Zr 2.47 4.95 0.02; Hf 5.21 7.59 0.05; O 1.85 14.16 16.93; O 1.85 4.11 16.94; O 4.46 8.49 17.00; Hf 0.13 5.09 17.51; Zr 2.68 7.55 17.59; Hf 0.18 0.09 17.62; Zr 2.83 12.48 17.63; Zr 2.81 2.43 17.63; Hf 0.20 10.20 17.65; O 4.61 1.76 18.78; O 1.95 10.86 18.81; O 4.55 11.73 18.83; O 1.11 6.36 18.97; O 1.87 0.90 18.97; O 3.93 5.08 19.09; Mo 0.05 7.94 20.30; Mo 0.91 2.40 20.31; Mo 2.26 9.26 20.33; Mo 4.29 13.30 20.35; Mo 3.72 0.77 20.35; Mo 2.82 6.53 20.36; Mo 1.38 14.58 20.46; Mo 0.34 5.04 20.46; Mo 3.17 3.72 20.51; Mo 4.60 10.49 20.53; Mo 1.86 12.03 20.54"}}, "run_times": ["r²SCAN+rVV10 relaxation of the film's bulk crystal in VASP (12 atoms): 974 s on 32 vCPUs (AMD EPYC).", "r²SCAN+rVV10, PBEsol, LDA, RPBE, TASK band edges of the film's bulk crystal in VASP (12 atoms): 110 s on 32 vCPUs (AMD EPYC).", "HSE06 band edges of the film's bulk crystal in VASP (12 atoms): 2,856 s on 32 vCPUs (AMD EPYC).", "r²SCAN+rVV10 Berry phases and PBEsol optical permittivity of the film's bulk crystal in VASP (12 atoms): 1,084 s on 32 vCPUs (AMD EPYC).", "r²SCAN+rVV10 relaxation of an electrode's bulk crystal in VASP (2 atoms): 181 s on 16 vCPUs (AMD EPYC).", "search for an interface's structure with the learned potential PET-MAD, 4 runs (127 atoms): 578 to 902 s each on 32 vCPUs (AMD EPYC, Intel Xeon).", "first relaxation of a capacitor with the learned potential PET-MAD, 18 runs (163 to 199 atoms): 15 to 67 s each on 8 vCPUs (AMD EPYC, Intel Xeon).", "r²SCAN+rVV10 relaxation of a capacitor in VASP, with steps from PET-MAD, 18 runs (163 to 199 atoms): 1,349 to 4,512 s each on 32 vCPUs (AMD EPYC, Intel Xeon).", "r²SCAN+rVV10 single point of a capacitor in VASP, with Bader charges by critic2, 3 runs (199 atoms): 1,203 to 2,313 s each on 32 vCPUs (AMD EPYC).", "PBEsol, LDA, RPBE single points of a capacitor in VASP, 3 runs (199 atoms): 1,475 to 1,849 s each on 32 vCPUs (AMD EPYC, Intel Xeon).", "PBEsol single point of a capacitor in VASP, 3 runs (199 atoms): 1,430 to 2,415 s each on 32 vCPUs (AMD EPYC, Intel Xeon).", "r²SCAN+rVV10 single point of a capacitor with spin in VASP, 3 runs (199 atoms): 2,413 to 3,407 s each on 32 vCPUs (AMD EPYC, Intel Xeon).", "TASK single point of a capacitor in VASP, 3 runs (199 atoms): 1,269 to 2,053 s each on 32 vCPUs (AMD EPYC, Intel Xeon).", "r²SCAN+rVV10 band edges and Berry phase of a crystal that repeats the film's middle in VASP, 3 runs (12 atoms): 77 to 83 s each on 32 vCPUs (AMD EPYC, Intel Xeon).", "tighter r²SCAN+rVV10 single point of a capacitor with spin in VASP (199 atoms): 4,264 s on 32 vCPUs (AMD EPYC)."]}